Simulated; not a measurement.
{"formula": "BaRuInGa2", "space_group": "P4/mmm", "property": "orbital make-up of the electronic states", "method": {"name": "r²SCAN, with Löwdin's projections of the states", "program": "our DFT code", "known_error": "In our tests on 61 crystals, our DFT code and VASP agreed within 0.05 eV on a centre and 1 point on a share nine times in ten, but another choice of orbitals often changes a share by 10 to 60% of itself, and typically moves a centre by 0.1 eV, or by 0.3 for an early metal's d and 0.7 for a metal's p."}, "notes": ["Our DFT code projects the states on free atoms' orbitals, made orthogonal by Löwdin's method, and our own script averages over energy, so counts and shares are approximate.", "A shell's centre is the mean energy of the middle 80% of its filled states, over all its element's atoms, and its marks are the means around their 10% and 90% points. Its count includes its share of the bonds, so a formally empty shell has one too.", "Energies are from the Fermi level, and states are counted down to −12 eV, or −17 for Ba 5p, In 5s, In 5p, Ga 4s and Ga 4p. A shell may have gaps between its marks, so its centre is a mean and needn't be a level. Weight in a distant band can pull a mark far out, and the centre too.", "Densities of states are of both spins, and are converged to about 5%, except beside narrow peaks and in dips. Those at the Fermi level are averaged over about 0.1 eV, so beside a steep edge they take in its tail.", "The rest of the states lies in shells that aren't named, such as most elements' outer s, or in no orbital, as between the atoms. Most metals' empty p shells aren't projected on, so their neighbours' counts and shares take in part of that weight.", "The empty d shell of Ba is projected on for the shares, and not for the counts.", "The d shell of Ba is wide enough to take in part of the neighbours' states, so its weight at the Fermi level can be too high.", "These states are calculated without spin–orbit coupling, which would split Ba 5p and In 5p."], "values": {"filled_shells": {"Ba 5p": {"electrons_per_atom": 5.9, "centre_eV": -14.18, "lower_mark_eV": -14.4, "upper_mark_eV": -13.5}, "Ru 4d": {"electrons_per_atom": 7.5, "centre_eV": -2.77, "lower_mark_eV": -4.6, "upper_mark_eV": -1.5}, "In 5s": {"electrons_per_atom": 1.3, "centre_eV": -5.77, "lower_mark_eV": -7.6, "upper_mark_eV": -4.3}, "In 5p": {"electrons_per_atom": 2.1, "centre_eV": -2.73, "lower_mark_eV": -8.2, "upper_mark_eV": -0.5}, "Ga 4s": {"electrons_per_atom": 1.3, "centre_eV": -6.37, "lower_mark_eV": -8.0, "upper_mark_eV": -4.5}, "Ga 4p": {"electrons_per_atom": 2.1, "centre_eV": -2.8, "lower_mark_eV": -7.1, "upper_mark_eV": -0.7}}, "states_at_the_fermi_level_per_eV_per_atom": 0.55, "mean_states_per_eV_per_atom_in_ranges_from_the_fermi_level": {"−1.5 to 0 eV": 0.34, "−0.3 to 0 eV": 0.51, "0 to 0.3 eV": 0.45, "0 to 1.5 eV": 0.55}, "shares_at_the_fermi_level_percent": {"Ba 5d": 38, "Ru 4d": 29, "Ga 4p": 17, "In 5p": 12, "the rest": 3}, "states_at_the_fermi_level_per_eV_per_atom_of_its_element": {"Ba 5d": 1.05, "Ru 4d": 0.79, "In 5s": 0.004, "In 5p": 0.33, "Ga 4s": 0.006, "Ga 4p": 0.24}}, "structure": {"cell": {"a": 4.861, "c": 5.147}, "sites": [["Ba", "1a", 0, 0, 0], ["Ru", "1d", 0.5, 0.5, 0.5], ["In", "1c", 0.5, 0.5, 0], ["Ga", "2e", 0, 0.5, 0.5]], "relaxed_in": "r²SCAN", "starting_structure": "a calculated one from the Alexandria database"}, "ground_state": {"method": "r²SCAN", "program": "our DFT code", "energy_above_hull_meV_per_atom": 65, "magnetic_order": "none"}, "notes_on_the_results": {"notes": ["Within 1.5 eV of the Fermi level the density of states, per eV and atom and averaged over about 0.1 eV, is highest (0.97) at +1.00 eV. Within 1.5 eV of the Fermi level it is lowest (0.19) at +0.50 eV."]}, "run_times": {"this_property": ["Our DFT code, r²SCAN single point with density of states, 2 runs (5 atoms, 7×7×7 k-mesh, 2,548-point k-mesh for the density of states): 27 to 30 s each on 4 vCPUs (AMD EPYC).", "Of these, the runs added for the analysis of the shells (methods run: r²SCAN) used 2.0 vCPU-minutes.", "Of these, the runs added for the analysis of the Fermi level (methods run: r²SCAN) used 1.8 vCPU-minutes.", "A calculation may also rest on runs that weren't added for it."]}}